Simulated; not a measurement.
{"formula": "Ba2Sr", "space_group": "I4/mmm", "property": "optical response and colour of a metal", "method": {"name": "r²SCAN", "program": "dft", "known_error": "In our tests on 21 metals, its reflectance near 633 nm missed the measured one by 4 percentage points in the median, but by 19 to 28 in copper, TiN and AuAl₂, and in an earlier test by 38 in VN."}, "notes": ["The spectrum is that of independent particles, without local fields or spin–orbit coupling. The free electrons' damping isn't calculated, but taken as 0.1 eV. The transitions between bands are smeared by 0.1 eV, and their lifetimes, which would smooth peaks and dips, are left out.", "A reflectance is a flat surface's at normal incidence, and the colour is that of its mirror reflection in daylight. They and ε are means over polarisations. The film is free-standing and has that mean ε, and the sunlight is AM1.5G. The sphere is far smaller than the wavelength, and a value for a range is a mean over photon energy.", "These are the figures of the magnetic order that is given, and can change much with that order. The plasma energy and colour can be far off if the moments are false.", "The lowest plasmon is taken as the first energy at which ε₁ rises through zero with an ε₂ under 2, or under 5 if that zero is sharp. The strongest peak of energy loss can lie far higher."], "caution": "The crystal's structure or ground state is in some doubt; see the notes after the results.", "values": {"unscreened_plasma_energy_of_free_electrons_eV": 1.98, "least_unscreened_plasma_energy_over_polarisations_eV": 1.78, "polarisation_of_plasmon_and_onset": "along c", "lowest_plasmon_eV": 3.49, "interband_onset_eV": null, "width_of_clear_window_above_plasmon_eV": 0.0, "reflectance_percent": {"450 nm": 50, "550 nm": 52, "633 nm": 58, "650 nm": 57}, "permittivity_at_633_nm": {"ε1": -5.4, "ε2": 7.3}, "interband_ε2": {"0.5 eV": 37, "0.75 eV": 27, "1 eV": 21, "1.25 eV": 15, "1.5 eV": 11, "2 eV": 6.7, "3 eV": 2.6, "5 eV": 1.3}, "plasmonic_quality_−ε1/ε2_at_633_nm": 0.74, "colour_CIELAB": {"L*": 78, "a*": 3, "b*": 5, "C*": 6}, "sunlight_absorbed_by_an_opaque_piece_percent": 45, "daylight_through_a_10_nm_film_percent": 56, "width_of_hyperbolic_range_eV": 0.0, "absorption_of_a_small_sphere_in_water_um2_per_um3": {"400 to 700 nm": 56, "700 to 1350 nm": 11}, "mean_interband_ε2_from_800_to_2500_nm": 21}, "structure": {"cell": {"a": 5.009, "c": 15.309}, "sites": [["Ba", "4e", 0, 0, 0.3381], ["Sr", "2a", 0, 0, 0]], "relaxed_in": "r²SCAN", "starting_structure": "a calculated one from the Open Quantum Materials Database"}, "ground_state": {"method": "r²SCAN", "program": "dft", "energy_above_hull_meV_per_atom": 1, "magnetic_order": "ferromagnetic"}, "notes_on_the_results": {"notes": ["The free electrons' plasma energy is 1.98 eV (1.8 across c and 2.3 along c). The plasmon is given for light polarised along c, where the crystal conducts best. With the transitions between bands, the lowest plasmon lies at 3.49 eV, where that polarisation's ε₁ rises through zero and ε₂, with the free electrons' part, is 2.1. With such a loss a zero counts only if its width is under a fifth of its energy, and this one's width is 0.66 eV. By axis, the lowest plasmons are: 3.77 eV across c and 3.49 eV along c.", "Up to 8 eV, the mean ε₂ of the transitions between bands has a local peak of 3.5 at 4.2 eV. For light polarised along c, the ε₂ of the transitions between bands is already over 1 at 0.3 eV, the lowest energy that is looked at, so no onset is given. It is over 1 at the plasmon, so no clear window, in which it would stay under 1, opens there.", "At 633 nm, depending on the polarisation, it reflects 56% across c and 61% along c, a contrast of 6 points by the unrounded values.", "Between 0.5 and 5 eV, a small sphere of it in water absorbs with its most prominent peak at 4.59 eV, where its cross-section for each volume is 110 μm² per μm³ and ε is −1.4 + 2.2i. The sphere's plasmon needs ε₁ near −3.5 and a small ε₂.", "From 3.83 eV to 4.16 eV, ε₁ is negative for one polarisation and positive for another, and that is the widest of several such stretches. But to count as hyperbolic it has to be larger in size than ε₂ in both, and no such range is 0.05 eV wide. Within that stretch it comes nearest at 4.00 eV, where ε is 0.60 + 2.7i across c and −0.81 + 3.6i along c.", "The remaining notes are on the crystal's structure and ground state.", "DFT often gives a metal weak moments that the real one lacks, so this one's may not be real."]}, "run_times": {"this_property": ["r²SCAN single point with independent-particle optics (3 atoms, 1,125 k-points, 81 bands, k·p interpolation between the k-points, spin-polarised): 2.0 min on 4 vCPUs (AMD EPYC)."]}}